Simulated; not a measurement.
{"formula": "Li4Ca3Ge2N6", "space_group": "C2/m", "property": "refractive index and optical absorption", "method": {"name": "r²SCAN by independent particles, moved to HSE06's gap, without excitons, local fields, phonons or spin–orbit coupling", "program": "dft", "known_error": "In our tests on 54 crystals with direct gaps over 1.2 eV, it missed the refractive index measured below the gap by 3% on average, while Abbe numbers were about a quarter too high, and absorption near the edge was often only half the measured."}, "notes": ["The onsets share the error of HSE06's gap. In our tests on 150 semiconductors to which it gave 1 to 4 eV, HSE06 missed the measured gap by 0.3 eV on average, and was up to about 1 eV too narrow in ionic ones.", "Coordinates of k are in the reciprocal axes of the conventional cell.", "The remaining notes are on the crystal's structure and ground state.", "The gap in r²SCAN is typically 20 to 30% too narrow, by our tests."], "values": {"refractive_index_at_long_wavelengths": 2.17, "electronic_permittivity": 4.72, "refractive_index_at_589_nm": 2.25, "refractive_index_at_589_nm_by_polarisation": {"at 31° from c": 2.2, "at 29° from a": 2.27, "along b": 2.27}, "birefringence_at_long_wavelengths": 0.057, "birefringence_at_589_nm": 0.07, "abbe_number": 21, "onset_of_direct_absorption_at_1_per_μm_eV": 3.94, "onset_above_band_gap_eV": 0.12, "onset_of_direct_absorption_at_10_per_μm_eV": 4.45, "direct_absorption_at_589_nm_per_μm": 0, "efficiency_of_an_ideal_solar_cell_0.5_μm_thick_by_direct_absorption_percent": 0.0}, "structure": {"cell": {"a": 5.809, "b": 10.098, "c": 6.052, "beta": 91.64}, "sites": [["Li", "8j", 0.1392, 0.3211, 0.875], ["Ca", "2a", 0, 0, 0], ["Ca", "4h", 0, 0.1789, 0.5], ["Ge", "4i", 0.3823, 0, 0.6779], ["N", "4i", 0.2871, 0, 0.3573], ["N", "8j", 0.2183, 0.3459, 0.2031]], "relaxed_in": "r²SCAN", "starting_structure": "a calculated one from the Open Quantum Materials Database"}, "ground_state": {"method": "r²SCAN", "program": "dft", "energy_above_hull_meV_per_atom": 0, "magnetic_order": "none"}, "notes_on_the_results": {"notes": ["Every transition is moved up by 0.76 eV, which makes the least direct gap 3.93 eV, as in HSE06. The band gap in HSE06 is 3.82 eV, and without phonons nothing is absorbed between the two.", "The transition across r²SCAN's least direct gap, at the zone-boundary point k = (0, 1, 0), is allowed: its Kane energy 2|p|²/m is 1.28 eV, as a mean over polarisations.", "Some polarisation reaches 1 per μm at 3.93 eV, and at 4.22 eV all of them do, a spread of 0.29 eV. The first polarisation lies along b and the last at 17° from a, 90° apart.", "Up to 11 eV, the mean ε₂, smoothed by 0.1 eV, has peaks of 6.1 at 5.6 eV and 6.3 at 7.3 eV."]}, "run_times": {"this_property": ["HSE06 single point with band energies (15 atoms, 36 k-points, bands at 4 k-points): 16 s on 16 vCPUs (AMD EPYC).", "r²SCAN single point with independent-particle optics (15 atoms, 90 k-points, 106 bands, k·p interpolation between the k-points): 53 s on 4 vCPUs (Intel Xeon 6975P-C).", "r²SCAN single point with independent-particle optics (15 atoms, 90 k-points, 1 k-point for the optics, 38 empty bands): 32 s on 4 vCPUs (Intel Xeon Platinum 8124M).", "Together these used 9.9 vCPU-minutes."]}}